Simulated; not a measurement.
{"formula": "Na3PS4", "space_group": "P-42_1c", "property": "the optical frequencies, with the atoms that move in each", "method": {"name": "lattice dynamics at Γ, starting from the crystal as relaxed in vdW-DF-cx", "program": "VASP 6.6.1", "run_in": "vdW-DF-cx", "as_run": ["VASP calculated the vibrations at Γ from displacements in vdW-DF-cx, for the relaxed crystal."], "in_general": "The harmonic frequencies at the zone centre of the primitive cell are calculated in the ground state's own method and magnetic order, for a metal or an insulator. They leave out the longitudinal shift, anharmonicity and the rest of the zone, so they can't show that a crystal is stable. Against 15 or more crystals' measurements, r²SCAN's and HSE06's highest frequency was typically 2 or 3% off, more if soft. Our DFT code gives the force constants, or VASP the forces on displaced atoms, from which our own scripts take them. The scripts impose the crystal's symmetry and the acoustic sum rule, and find the modes."}, "notes": ["VASP calculated the vibrations at Γ from displacements in vdW-DF-cx, for the relaxed crystal."], "structure": {"cell": {"a": 6.926, "c": 7.062}, "sites": [["Na", "2a", 0, 0, 0], ["Na", "4d", 0, 0.5, 0.0732], ["P", "2b", 0, 0, 0.5], ["S", "8e", 0.1539, 0.1912, 0.3325]], "relaxed_in": "vdW-DF-cx", "starting_structure": "a measured one from the Crystallography Open Database"}, "values": {"lowest_optical_vibration_at_Γ_in_cm⁻¹": 32, "highest_vibration_at_Γ_without_the_longitudinal_shift_in_cm⁻¹": 541}, "notes_on_the_results": {"notes": ["Optical vibrations at Γ in cm⁻¹, each with the element that has the largest share of its kinetic energy: 32 (×2, 66% Na), 71 (82% Na), 82 (×2, 59% Na), 96 (58% S), 99 (83% Na), 99 (×2, 48% Na), 113 (×2, 60% S), 119 (59% S), 140 (×2, 64% S), 150 (84% S), 158 (×2, 87% Na), 159 (89% Na), 168 (×2, 72% Na), 180 (80% Na), 181 (57% Na), 186 (81% Na), 198 (×2, 71% Na), 204 (×2, 77% Na), 205 (99% S), 208 (98% S), 219 (98% S), 222 (99% S), 261 (88% S), 262 (82% S), 272 (×2, 84% S), 273 (×2, 81% S), 390 (100% S), 392 (100% S), 507 (63% P), 508 (×2, 63% P), 539 (65% P), 541 (×2, 66% P). In a polar crystal these are the transverse frequencies.", "Each element's frequency in cm⁻¹, if one of its atoms moved in every primitive cell, all in step, with the other atoms held, as a root mean square over sites and directions: Na 151, P 433 and S 258. The root mean square of all the frequencies at Γ, with the three acoustic ones as zero, is 255 cm⁻¹."]}, "run_times": {"this_calculation": ["VASP, vdW-DF-cx forces in one displaced cell for Γ phonons, 13 runs (16 atoms, 48 k-points): 99 s to 3.5 min each on 16 vCPUs, summing to 30 min."]}}